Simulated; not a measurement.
{"formula": "CaMgIn4S8", "space_group": "R3m", "property": "spin–orbit splittings at the band edges", "method": {"name": "r²SCAN with spin–orbit coupling", "program": "dft", "known_error": "In our tests on 11 semiconductors with no atom heavier than tellurium, r²SCAN's split-off energies were typically 5% under the measured ones (in Carrier and Wei, arXiv:cond-mat/0403409), while its gaps are usually too narrow, and its spin splittings have had only one test against measurement (Sakano et al., arXiv:1205.3005)."}, "notes": ["The bands, and so the gap, were made self-consistent with spin–orbit coupling, with no atom moved."], "structure": {"cell": {"a": 7.781, "c": 18.93}, "sites": [["Ca", "3a", 0, 0, 0], ["Mg", "3a", 0, 0, 0.3747], ["In", "3a", 0, 0, 0.7592], ["In", "9b", 0.1617, 0.8383, 0.2141], ["S", "3a", 0, 0, 0.1391], ["S", "3a", 0, 0, 0.623], ["S", "9b", 0.1537, 0.8463, 0.4651], ["S", "9b", 0.1844, 0.8156, 0.9586]], "relaxed_in": "r²SCAN", "starting_structure": "a calculated one from the Alexandria database"}, "values": {"r²SCAN_gap_without_the_coupling_eV": 1.09, "r²SCAN_gap_with_the_coupling_eV": 1.09, "valence_top_at": "Γ", "conduction_bottom_at": "Γ", "valence_spin_splitting_meV": 0, "valence_spin_splitting_coefficient_α_eV_Å": "under 0.05", "conduction_spin_splitting_meV": 0, "conduction_spin_splitting_coefficient_α_eV_Å": "under 0.05"}, "ground_state": {"method": "r²SCAN", "program": "dft", "energy_above_hull_meV_per_atom": 55, "magnetic_order": "none"}, "notes_on_the_results": {"notes": ["Without the coupling, neither edge is a threefold level that lies clear of the other bands, so no split-off energy is given.", "Spins at the valence edge: the band's two branches lie within 1 meV of each other. Near Γ they have no splitting that is linear in k, or one with a coefficient under 0.05 eV Å. The fit gives about 0.011, which is too small to be resolved here.", "Spins at the conduction edge: the band's two branches lie within 1 meV of each other. Near Γ they have no splitting that is linear in k, or one with a coefficient under 0.05 eV Å. The fit gives about 0.021, which is too small to be resolved here.", "The remaining notes are on the crystal's structure and ground state.", "At its size, the gap in r²SCAN is typically 20 to 40% too narrow, by our tests, and can be under half the real one."]}, "run_times": {"this_property": ["r²SCAN+SOC single point with band energies (14 atoms, 3×3×3 k-mesh, with a search for the band edges over many further k-points): 45 s on 16 vCPUs (AMD EPYC)."]}}